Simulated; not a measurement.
{"formula": "RbAuPuTe3", "space_group": "Cmcm", "property": "electric field gradients and quadrupole couplings", "method": {"name": "r²SCAN+rVV10", "program": "dft", "known_error": "These runs use the DFT code's usual PAW data, as the ground state did."}, "notes": ["The gradients are for atoms at rest. Vzz is the tensor's principal value of largest size. A coupling is the size of eQVzz/h, for the isotope's tabulated quadrupole moment Q (Stone, IAEA, INDC(NDS)-0833, 2021). A site's number counts its element's sites in the structure's order.", "Spin–orbit coupling is left out, which can move the gradients at and beside Au, Pu and Te. In our tests it moved some heavy elements' by next to nothing, and Bi's in Bi₂Se₃ by over half.", "The gradients are those of the magnetic state, whose order, uneven filling of the orbitals or slight distortion can give a site a gradient or an asymmetry that the structure's symmetry forbids. Where it makes a site's atoms differ, the largest is given. An NQR line leaves out the hyperfine field of that order, which would split it.", "The remaining notes are on the crystal's structure and ground state.", "A partly filled 5f shell has several states in r²SCAN, and a calculation can end in one that is up to 0.1 eV per atom above the lowest, with another gap and another ranking of the magnetic orders. In our tests, r²SCAN's volumes for metals with moments on plutonium ran from 6% too small to 10% too large.", "The ground state's moments on plutonium are the spins alone, without the orbital moments that spin–orbit coupling brings. The real moments on plutonium, and their order, may be quite different, and in many such metals they vanish.", "DFT can miss strong correlation in the 5f bands of plutonium, so the real states at the Fermi level may be quite different.", "r²SCAN+rVV10 can give a metal moments that are too large, or that the real one lacks, and can choose the wrong order."], "caution": "Some of these results are doubtful; see the notes after them.", "structure": {"cell": {"a": 4.401, "b": 16.029, "c": 11.267}, "sites": [["Rb", "4c", 0, 0.2461, 0.25], ["Au", "4c", 0, 0.537, 0.25], ["Pu", "4a", 0, 0, 0], ["Te", "4c", 0, 0.928, 0.25], ["Te", "8f", 0, 0.3697, 0.5475]], "relaxed_in": "r²SCAN+rVV10", "starting_structure": "a calculated one from the Alexandria database"}, "values": {"sites": {"Rb": {"Vzz_1e21_V_per_m2": 0.84, "asymmetry": 0.54, "isotope": "87Rb", "quadrupole_coupling_size_MHz": 2.71, "highest_NQR_line_MHz": 1.42}, "Au": {"Vzz_1e21_V_per_m2": -5.16, "asymmetry": 0.26, "Vzz_axis": "along c", "isotope": "197Au", "quadrupole_coupling_size_MHz": 68.2, "highest_NQR_line_MHz": 34.5}, "Pu": {"Vzz_1e21_V_per_m2": null}, "Te1": {"Vzz_1e21_V_per_m2": 22.6, "asymmetry": 0.94}, "Te2": {"Vzz_1e21_V_per_m2": 24.8, "asymmetry": 0.03}}}, "ground_state": {"method": "r²SCAN+rVV10", "program": "dft", "energy_above_hull_meV_per_atom": 1, "magnetic_order": "antiferromagnetic", "kind_of_order_is_decided_in_this_method": false}, "notes_on_the_results": {"notes": ["In 10²¹ V/m², Vzz comes out as +20.9 (asymmetry 0.33) at Pu. That isn't given as a value, since the f shell may be partly filled, and this calculation can't be relied on for which of its orbitals are filled.", "By Löwdin's projections in the DFT code, Au's d orbitals hold 9.70 electrons, and dxy + dx²−y² − (dxz + dyz)/2 − dz² is +0.05, with z along the axis of Vzz. These counts move charge from anions to cations, so they compare only between sites with like neighbours, and to about 0.03 electron. A positive imbalance makes Vzz more positive, but uneven p orbitals, which aren't counted, often outweigh it.", "The gradient at Au is less sure than the known error says. Those of linear gold(I) were 11 to 38% too small, and those of square-planar gold(III) up to 1.9 mm/s off, most of all where the measured one is near zero.", "At Rb, Te1 and Te2, a coarser mesh of k-points may change the gradient by up to a quarter, or by 0.04 × 10²¹ V/m² where it is small.", "Where the asymmetry is near 1, Vzz's sign and axis say little.", "The remaining notes are on the crystal's structure and ground state.", "The magnetic order is undecided, since the lowest states are too close to rank with confidence."]}, "run_times": {"this_property": ["r²SCAN+rVV10 single point with electric field gradients (24 atoms, 240 k-points, spin-polarised): 2.9 min on 16 vCPUs (Intel Xeon).", "r²SCAN+rVV10 single point with electric field gradients on a coarser k-mesh as a check (24 atoms, 165 k-points, spin-polarised): 3.5 min on 16 vCPUs (Intel Xeon).", "r²SCAN+rVV10 single point (24 atoms, 200 k-points, spin-polarised): 14 min on 16 vCPUs (Intel Xeon).", "Together these used 5.4 vCPU-hours."]}}